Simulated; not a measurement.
{"formula": "Ba3SnS5", "space_group": "I4/mcm", "property": "orbital make-up of the electronic states", "method": {"name": "r²SCAN+rVV10, with Löwdin's projections of the states", "program": "our DFT code", "known_error": "In our tests on 61 crystals, our DFT code and VASP agreed within 0.05 eV on a centre and 1 point on a share nine times in ten, but another choice of orbitals often changes a share by 10 to 60% of itself, and typically moves a centre by 0.1 eV, or by 0.3 for an early metal's d and 0.7 for a metal's p."}, "notes": ["Our DFT code projects the states on free atoms' orbitals, made orthogonal by Löwdin's method, and our own script averages over energy, so counts and shares are approximate.", "A shell's centre is the mean energy of the middle 80% of its filled states, over all its element's atoms, and its marks are the means around their 10% and 90% points. Its count includes its share of the bonds, so a formally empty shell has one too.", "Energies are from the valence-band top, and states are counted down to −17 eV. A shell may have gaps between its marks, so its centre is a mean and needn't be a level. Weight in a distant band can pull a mark far out, and the centre too.", "The shares of the highest filled and the lowest empty state are means over any states that are degenerate with them. Those within 0.3 eV can differ, since a flatter band nearby can outweigh that state.", "The rest of the states lies in shells that aren't named, such as most elements' outer s, or in no orbital, as between the atoms. Most metals' empty p shells aren't projected on, so their neighbours' counts and shares take in part of that weight.", "The empty d shell of Ba is projected on for the shares, and not for the counts.", "The d shell of Ba is wide enough to take in part of the neighbours' states, so its weight in the filled states can be too high.", "These states are calculated without spin–orbit coupling, which would split Ba 5p and Sn 5p.", "The remaining notes are on the crystal's structure and ground state.", "The gap in r²SCAN+rVV10 is typically 20 to 30% too narrow, by our tests."], "values": {"filled_shells": {"Ba 5p": {"electrons_per_atom": 6.0, "centre_eV": -12.58, "lower_mark_eV": -13.3, "upper_mark_eV": -11.6}, "Sn 5s": {"electrons_per_atom": 1.1, "centre_eV": -9.34, "lower_mark_eV": -14.1, "upper_mark_eV": -6.8}, "Sn 5p": {"electrons_per_atom": 2.1, "centre_eV": null, "lower_mark_eV": null, "upper_mark_eV": -3.6}, "S 3p": {"electrons_per_atom": 5.1, "centre_eV": -2.15, "lower_mark_eV": -4.5, "upper_mark_eV": -0.5}}, "shares_within_0.3_eV_of_the_valence_band_top_percent": {"S 3p": 88, "Ba 5d": 7, "the rest": 4}, "shares_within_0.3_eV_of_the_conduction_band_bottom_percent": {"S 3p": 33, "Sn 5s": 33, "Ba 5d": 20, "Sn 5p": 1, "the rest": 14}, "shares_of_the_highest_filled_state_percent": {"S 3p": 96, "Ba 5d": 2, "the rest": 2}, "shares_of_the_lowest_empty_state_percent": {"Sn 5s": 35, "Ba 5d": 29, "S 3p": 25, "the rest": 10}}, "structure": {"cell": {"a": 8.392, "c": 14.447}, "sites": [["Ba", "4a", 0, 0, 0.25], ["Ba", "8h", 0.1612, 0.6612, 0], ["Sn", "4b", 0, 0.5, 0.25], ["S", "4c", 0, 0, 0], ["S", "16l", 0.1548, 0.6548, 0.3527]], "relaxed_in": "r²SCAN+rVV10", "starting_structure": "a calculated one from the Materials Project"}, "ground_state": {"method": "r²SCAN+rVV10", "program": "our DFT code", "energy_above_hull_meV_per_atom": 22, "magnetic_order": "none"}, "notes_on_the_results": {"notes": ["Part of Sn 5p lies far down, among the s bands, which pull its lower mark down to −13.2 eV, and can pull its centre too, which comes out at −6.59 eV, so neither is given as a value.", "The highest energy at which Ba 5p holds most of the states is −12.03 eV, with no empty range between that and the next filled states."]}, "run_times": {"this_property": ["Our DFT code, r²SCAN+rVV10 single point with density of states, 2 runs (18 atoms, 4×4×4 k-mesh, 8×8×8 k-mesh for the density of states): 33 to 34 s each on 16 vCPUs (AMD EPYC).", "Of these, the runs added for the analysis of the shells (methods run: r²SCAN+rVV10) used 8.8 vCPU-minutes.", "Of these, the runs added for the analysis of the band edges (methods run: r²SCAN+rVV10) used 9.1 vCPU-minutes.", "A calculation may also rest on runs that weren't added for it."]}}